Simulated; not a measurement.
{"formula": "Zr2Fe12P7", "space_group": "P-6", "property": "magnetic ground state among collinear orders", "method": {"name": "r²SCAN", "program": "dft", "known_error": "On metals of V to Ni other than oxides and halides in our tests, it told rightly whether a magnet has a net moment or is an antiferromagnet in 82 of 96, made strong magnets' net moments 14% too large on average, and gave moments to 13 of 22 that have no magnetic order. Its competing phases and elements may have used one too. Put on one zero, their energies agreed within 0.13 meV per atom in nine of ten, but about one magnetic run in fifty ended in another state."}, "notes": ["The moments are spins alone, and a site's is that within a sphere whose radius is about 0.4 of its atom's shortest bond.", "A label such as Fe1 counts that element's sites, in the structure's order.", "r²SCAN puts the magnetic metals Cr, Fe and Co too low in energy beside many of their compounds, so one that has been made can seem unstable, most of all where that element is among its competing phases.", "r²SCAN can give a metal moments that are too large, or that the real one lacks, and can choose the wrong order."], "caution": "Some of these results are doubtful; see the notes after them.", "values": {"magnetic_order": "antiferromagnetic", "kind_of_order_is_decided_in_this_method": false, "net_moment_μB_per_formula_unit": 0.0, "site_moments_μB": {"Fe1": [1.32, -1.32, 1.11, -1.11], "Fe2": [1.38, -1.38, 1.35, -1.35], "Fe3": [0.09, -0.09, 0.05, -0.05], "Fe4": [2.36, -2.36, 2.32, -2.32], "P2": 0.0}, "list_of_orders": [{"order": "the ground state's order (spins opposed in all of the Fe2–Fe4 pairs at 2.66 Å and 2/3 of the Fe1–Fe2 pairs at 3.67 Å)", "energy_meV_per_magnetic_atom": -1.5}, {"order": "spins opposed in all of the Fe2–Fe4 pairs at 2.66 Å and none of the Fe1–Fe2 pairs at 3.67 Å", "energy_meV_per_magnetic_atom": 0}, {"order": "spins opposed in none of the Fe2–Fe3 pairs at 2.54 Å, 1/3 of the Fe2–Fe4 pairs at 2.66 Å and 2/3 of the Fe1–Fe2 pairs at 3.67 Å", "energy_meV_per_magnetic_atom": 35}]}, "structure": {"cell": {"a": 8.845, "c": 3.637}, "sites": [["Zr", "1a", 0, 0, 0], ["Zr", "1d", "1/3", "2/3", 0.5], ["Fe", "3j", 0.0919, 0.3937, 0], ["Fe", "3j", 0.3859, 0.2105, 0], ["Fe", "3k", 0.052, 0.7687, 0.5], ["Fe", "3k", 0.5472, 0.1178, 0.5], ["P", "1e", "2/3", "1/3", 0], ["P", "3j", 0.0845, 0.6385, 0], ["P", "3k", 0.2574, 0.0431, 0.5]], "relaxed_in": "r²SCAN", "starting_structure": "a measured one from the Crystallography Open Database"}, "ground_state": {"method": "r²SCAN", "program": "dft", "energy_above_hull_meV_per_atom": 9}, "notes_on_the_results": {"notes": ["By their coarse meshes of k-points, the list's energies can be several meV off.", "The magnetic order is undecided, since the lowest states are too close to rank with confidence. One of them has a net moment of 0.4 μB per formula unit, and the values are for another. Spins are parallel out to 2.39 Å, and opposed in all of the Fe2–Fe4 pairs at 2.66 Å and in all at 2.68 Å.", "This is the lowest state found from 87 collinear starts. The list's distances and energies, per magnetic atom, are from rougher runs with fewer k-points, on the structure relaxed from parallel spins. With the two compared states relaxed and with the full k-points, this state lies 64 meV per magnetic atom below parallel spins. The list leaves out further states, from +35 up. The atoms that count as magnetic here are 3/4 of the Fe."]}}